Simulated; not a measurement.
{"formula": "Sc3Au4Si2", "space_group": "C2/m", "property": "electric field gradients and quadrupole couplings", "method": {"name": "r²SCAN", "program": "dft", "known_error": "These runs use's own PAW data, which differ from the ground state's."}, "notes": ["The gradients are for atoms at rest. Vzz is the tensor's principal value of largest size. A coupling is the size of eQVzz/h, for the isotope's tabulated quadrupole moment Q (Stone, IAEA, INDC(NDS)-0833, 2021). A site's number counts its element's sites in the structure's order.", "Spin–orbit coupling is left out, which can move the gradients at and beside Au. In our tests it moved some heavy elements' by next to nothing, and Bi's in Bi₂Se₃ by over half."], "caution": "Some of these results are doubtful; see the notes after them.", "values": {"sites": {"Sc1": {"Vzz_1e21_V_per_m2": 2.91, "asymmetry": 0.23, "isotope": "45Sc", "quadrupole_coupling_size_MHz": 15.5, "highest_NQR_line_MHz": 3.3}, "Sc2": {"Vzz_1e21_V_per_m2": -0.75, "asymmetry": 0.61, "isotope": "45Sc", "quadrupole_coupling_size_MHz": 3.99, "highest_NQR_line_MHz": 0.821}, "Au1": {"Vzz_1e21_V_per_m2": 27.8, "asymmetry": 0.05, "Vzz_axis": "at 85° to its shortest bond (to Si)", "isotope": "197Au", "quadrupole_coupling_size_MHz": 368, "highest_NQR_line_MHz": 184}, "Au2": {"Vzz_1e21_V_per_m2": 37.2, "asymmetry": 0.04, "Vzz_axis": "at 87° to its shortest bond (to Si)", "isotope": "197Au", "quadrupole_coupling_size_MHz": 492, "highest_NQR_line_MHz": 246}, "Si": {"Vzz_1e21_V_per_m2": 3.48, "asymmetry": 0.28}}}, "structure": {"cell": {"a": 10.052, "b": 4.338, "c": 8.346, "beta": 116.2}, "sites": [["Sc", "2a", 0, 0, 0], ["Sc", "4i", 0.344, 0, 0.3194], ["Au", "4i", 0.0871, 0, 0.4086], ["Au", "4i", 0.2991, 0, 0.9449], ["Si", "4i", 0.3816, 0, 0.7122]], "relaxed_in": "r²SCAN", "starting_structure": "a calculated one from the Alexandria database"}, "ground_state": {"method": "r²SCAN", "program": "dft", "energy_above_hull_meV_per_atom": 82, "magnetic_order": "none"}, "notes_on_the_results": {"notes": ["By Löwdin's projections in the DFT code, Au1's d orbitals hold 9.56 electrons, and dxy + dx²−y² − (dxz + dyz)/2 − dz² is −0.08, with z along the axis of Vzz; Au2's d orbitals hold 9.58 electrons, and dxy + dx²−y² − (dxz + dyz)/2 − dz² is −0.07, with z along the axis of Vzz. These counts move charge from anions to cations, so they compare only between sites with like neighbours, and to about 0.03 electron. A positive imbalance makes Vzz more positive, but uneven p orbitals, which aren't counted, often outweigh it.", "The gradient at Au1 and Au2 is less sure than the known error says. Those of linear gold(I) were 11 to 38% too small, and those of square-planar gold(III) up to 1.9 mm/s off, most of all where the measured one is near zero.", "At Sc1, Sc2 and Si, a coarser mesh of k-points may change the gradient by up to a quarter, or by 0.04 × 10²¹ V/m² where it is small."]}, "run_times": {"this_property": ["r²SCAN single point with electric field gradients (9 atoms, 2,700 k-points): 80 s on 16 vCPUs (Intel Xeon).", "r²SCAN single point with electric field gradients on a coarser k-mesh as a check (9 atoms, 1,344 k-points): 3.0 min on 4 vCPUs (Intel Xeon).", "r²SCAN single point (9 atoms, 576 k-points): 14 s on 16 vCPUs (AMD EPYC).", "Together these used 37 vCPU-minutes."]}}